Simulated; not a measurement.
{"formula": "LiNd2OsO6", "space_group": "P2_1/c", "property": "lattice thermal conductivity", "of": {"temperature_K": 600}, "method": {"name": "the phonons' Boltzmann equation with three-phonon, four-phonon and isotope scattering but none by spins, and wave-like tunnelling between branches, on forces from r²SCAN", "program": "Our DFT code, phono3py 4.13 and FourPhonon 1.3, with our own scripts for the force constants", "known_error": "In our test of r²SCAN near 300 K on 7 crystals with such strongly damped phonons, it was typically a factor of 1.4 from the measured value, and mostly too low. None of those was a metal or a magnet, or held hydrogen."}, "notes": ["The crystal is taken as perfectly ordered, and any mixing of its elements on one kind of site, as in a solid solution, would usually lower the conductivity, and greatly if their masses differ widely.", "The conductivity is a mean over directions, for the perfect lattice as it is at 0 K, whether or not that survives to this temperature.", "The force constants were fitted to the forces in 36 randomly displaced supercells, with Born charges found by perturbation theory in our DFT code with PBEsol+U, on the crystal as relaxed in that, with a U of 2.5 eV on Os.", "The strongest bonds set the cubic forces' share, which says little of a loosely held atom.", "The carriers' medians are weighted by the heat that each mode carries, and that of the free path needn't be the product of the other two. These medians follow whichever modes still carry the heat, so more scattering can raise them.", "Branches are counted from the lowest at each wavevector.", "The phonons' mesh has 315 wavevectors, and a listed mode's share of the heat is that of all its equivalent wavevectors together. The modes nearest Γ also stand for the longer waves that the mesh misses, so their shares, and those of the lowest frequencies, depend on the mesh.", "Tunnelling between branches is in the conductivity, and is left out of the shares of the heat and of the medians.", "The 4f levels of Nd, which scatter phonons and hold heat in a real crystal, are left out.", "The heat capacity and the diffusivity too are the vibrations' alone.", "Wavevectors q are in the reciprocal axes of the conventional cell.", "Our tests of these vibrations against measurement had no crystal with a partly filled 4f shell in the core.", "The values leave out spin–orbit coupling.", "The remaining notes are on the crystal's structure and ground state.", "Nd is calculated as trivalent, with its 4f electrons held in the core, so their moment and levels are left out. Its PAW file is pslibrary's, regenerated with an added f projector that was set by agreement with VASP.", "With spin–orbit coupling a gap in r²SCAN is usually too narrow, so it needn't be nearer the real one than the gap without.", "The ground state's values with spin–orbit coupling are our DFT code's without it, plus the changes that VASP finds in r²SCAN, since our DFT code can't add it with our PAW files that hold 4f electrons in the core.", "The magnetic orders were compared without spin–orbit coupling, which is strong on Os, and can change which is lowest.", "r²SCAN can choose the wrong magnetic order, or give one to a crystal that really has none."], "caution": "Some of these results are doubtful; see the notes after them.", "structure": {"cell": {"a": 5.438, "b": 5.763, "c": 9.421, "beta": 124.72}, "sites": [["Li", "2a", 0, 0, 0], ["Nd", "4e", 0.2328, 0.0677, 0.7489], ["Os", "2d", 0.5, 0, 0.5], ["O", "4e", 0.1597, 0.1878, 0.4535], ["O", "4e", 0.2656, 0.7131, 0.4488], ["O", "4e", 0.3502, 0.0285, 0.2559]], "relaxed_in": "r²SCAN", "starting_structure": "a calculated one from the Materials Project"}, "values": {"conductivity_W_per_m_K": 2.0, "conductivity_by_axis_W_per_m_K": {"a": 2.0, "b": 1.7, "c": 2.1}, "principal_conductivities_W_per_m_K": [1.7, 2.0, 2.4], "isotopically_pure_conductivity_W_per_m_K": 2.0, "conductivity_in_100_nm_grains_W_per_m_K": 1.7, "conductivity_by_axis_within_one_100_nm_grain_W_per_m_K": {"a": 1.7, "b": 1.5, "c": 1.8}, "frequency_below_which_heat_is_carried_in_100_nm_grains_cm-1": {"50%": 57, "90%": 165}, "percent_of_heat_by_the_lowest_three_branches_in_100_nm_grains": 69, "lattice_thermal_diffusivity_mm2_per_s": 0.63, "isochoric_heat_capacity_MJ_per_m3_K": 3.2, "heat_carriers": {"median_free_path_nm": 15, "median_speed_km_per_s": 2.6, "median_lifetime_ps": 4.4, "percent_of_heat_capacity_that_carries_half_the_heat": 0.52}, "frequency_below_which_heat_is_carried_cm-1": {"50%": 52, "90%": 138}, "percent_of_heat_by_frequency_cm-1": {"0 to 50": 48, "50 to 100": 36, "100 to 150": 7, "150 to 200": 2, "200 to 250": 0, "250 to 300": 0, "300 to 350": 1, "350 to 400": 1, "400 to 450": 0, "over 450": 5}, "percent_of_heat_by_branch": {"1": 21, "2": 29, "3": 25, "4": 5, "5": 2, "6": 1, "7 to 60": 16}, "modes_that_carry_the_most_heat": [{"branch": 3, "at": "q = (1/9, 0, −1/5)", "equivalent_wavevectors": 2, "frequency_cm-1": 40, "speed_km_per_s": 4.9, "lifetime_ps": 13, "percent_of_heat": 3.8}, {"branch": 2, "at": "q = (0, 1/7, 0)", "equivalent_wavevectors": 2, "frequency_cm-1": 27, "speed_km_per_s": 3.2, "lifetime_ps": 25, "percent_of_heat": 3.7}, {"branch": 3, "at": "q = (1/9, 0, 0)", "equivalent_wavevectors": 2, "frequency_cm-1": 42, "speed_km_per_s": 4.9, "lifetime_ps": 10, "percent_of_heat": 3.1}, {"branch": 2, "at": "q = (0, 0, 1/5)", "equivalent_wavevectors": 2, "frequency_cm-1": 29, "speed_km_per_s": 3.2, "lifetime_ps": 23, "percent_of_heat": 3.1}, {"branch": 3, "at": "q = (0, 0, 1/5)", "equivalent_wavevectors": 2, "frequency_cm-1": 44, "speed_km_per_s": 4.9, "lifetime_ps": 8.2, "percent_of_heat": 2.5}, {"branch": 1, "at": "q = (0, 0, 1/5)", "equivalent_wavevectors": 2, "frequency_cm-1": 25, "speed_km_per_s": 2.9, "lifetime_ps": 22, "percent_of_heat": 2.4}, {"branch": 3, "at": "q = (0, 1/7, 1/5)", "equivalent_wavevectors": 4, "frequency_cm-1": 61, "speed_km_per_s": 4.6, "lifetime_ps": 5.0, "percent_of_heat": 2.3}, {"branch": 3, "at": "q = (1/9, 1/7, −1/5)", "equivalent_wavevectors": 4, "frequency_cm-1": 56, "speed_km_per_s": 4.6, "lifetime_ps": 4.4, "percent_of_heat": 2.1}], "heat_capacity_weighted_anharmonic_linewidth_percent_of_frequency": 7.8, "that_linewidth_without_four_phonon_scattering_percent": 5.1, "cubic_forces_at_classical_thermal_displacements_percent_of_harmonic": 22, "four_phonon_percent_of_heat_carrying_phonons_scattering": 13, "tunnelling_percent_of_conductivity": 25}, "ground_state": {"method": "r²SCAN", "program": "our DFT code", "energy_above_hull_meV_per_atom": 0, "magnetic_order_without_4f_moments": "antiferromagnetic"}, "notes_on_the_results": {"notes": ["The direction of the lowest principal value lies along b.", "The forces are those of the antiferromagnetic state that was calculated, at 0 K. Its spins then have less symmetry than the crystal, so the fit averages the force constants over their domains, and misses the harmonic forces by 0.3%. Heat that the spins carry is left out, and so is their scattering of phonons. That scattering would lower the lattice's part, above all where the spins are disordered. In our test at 300 K, MnF₂, MnO and MnTe, and NiO and Fe₂O₃ with a U, came out at 0.7 to 1.4 times their measured conductivities, but Cr₂O₃ at 3.4 times.", "The conductivity would be 12% higher without four-phonon scattering, and unchanged in the relaxation-time approximation.", "Our own correction for the longest sound waves, which phono3py's mesh samples poorly, gives 13% of the conductivity.", "The grains' walls are taken to scatter every phonon. The conductivity in grains includes 0.51 W/(m K) of tunnelling, which was calculated again with the walls' scattering added to the modes' widths. The values by axis within one grain include tunnelling.", "Tunnelling isn't calculated again for the mean values without four-phonon scattering and with one isotope of each element, but is held at 0.51 W/(m K).", "By the fitted force constants, the lowest optical mode at Γ is 76 cm⁻¹, with 56% of its kinetic energy on Nd, 33% on Os and 10% on O; and the lowest mode of the waves that double the cell, at q = (0, 0, 1/2), is 59 cm⁻¹, moving the atoms mostly along a, with 51% of its kinetic energy on Nd, 34% on Os and 14% on O. A mode can be low because its atoms are heavy, so these shares needn't show which atom is held most loosely.", "At 600 K its phonons are strongly damped. Heat then also shifts their frequencies, which is left out, and can change the value by a third or more.", "A separate calculation of its harmonic spectrum, by frozen waves, found no imaginary mode at its own wavevectors.", "The remaining notes are on the crystal's structure and ground state.", "The ground state's band edges weren't searched for again with spin–orbit coupling, so its gap with that may be too wide.", "Without a U, the gap in r²SCAN of a compound with moments on an open d shell can be several times too narrow."]}, "run_times": {"this_property": ["Drawing of randomly displaced supercells: 3 s on 4 vCPUs (Intel Xeon).", "Our DFT code, r²SCAN single point, 40 runs (spin-polarised): from 32 s (120 atoms, 4 k-points) to 5.4 min (200 atoms, 12 k-points) on 16 vCPUs (AMD EPYC), summing to 55 min.", "Our DFT code, PBEsol+U single point, 2 runs (40 atoms, spin-polarised): 20 s (3×3×3 k-mesh) and 40 s (90 k-points) on 16 vCPUs (AMD EPYC).", "Our DFT code, PBEsol+U relaxation (40 atoms, 3×3×3 k-mesh, spin-polarised, 6 steps): 73 s on 16 vCPUs (AMD EPYC).", "Our DFT code, PBEsol+U single point with band energies, 2 runs (40 atoms, 90 k-points, spin-polarised): 48 s (bands at 24 k-points) and 71 s (bands at 93 k-points) on 16 vCPUs (AMD EPYC).", "Our DFT code, PBEsol+U DFPT permittivity and Born charges with their ground state (40 atoms, 48 k-points, 4×4×4 k-mesh for the field's response in a reduced basis, spin-polarised): 11 min on 32 vCPUs (AMD EPYC).", "phono3py and FourPhonon, phonon Boltzmann transport with three-phonon scattering and randomly sampled four-phonon processes, after a fit of force constants to given forces (20 atoms, 315 three-phonon q-points): 5.1 min on 16 vCPUs (AMD EPYC).", "Together these used 23 vCPU-hours."]}}